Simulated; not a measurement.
{"conductor": "Mo (bcc)", "grain_boundary": "asymmetric 48.9° boundary (1 -4 0)/(-10 -2 7) (Σ51)", "guest": "C", "series": ["One C atom in each repeat of the asymmetric 48.9° boundary (1 -4 0)/(-10 -2 7) (Σ51) of Mo (bcc)"], "method_of_the_energies": "Plane-wave PAW DFT in our DFT code, at 0 K, without vibrations or spin–orbit coupling. The periodic cell has 257 atoms, and two boundaries about 17 Å apart, which an inversion makes alike. r²SCAN relaxed its atoms (to 0.015 eV/Å, on a coarser mesh, and without the program's test for saddles) and its third vector. The energies are single points on a mesh of 16 k-points in the whole zone, in a single layer along the normal, with a Gaussian smearing of 0.15 eV extrapolated to none, and with the search for lower electronic states on. Those in PBEsol and RPBE are on r²SCAN's structures, scaled evenly to each method's own bulk volume. The plane waves fade out smoothly around 540 eV in r²SCAN, 510 eV in PBEsol and 510 eV in RPBE. The segregation energy is the cost of moving the guest to the boundary from the perfect crystal, so a negative one favours the boundary. In the perfect crystal the guest has the lowest of 2 forms that r²SCAN relaxed, in holes that a learned potential proposed or in an atom's place. That cell is fixed, and has 144 sites and 64 k-points. Any of the host's atoms that are gained or lost count at the bulk's energy. The clean boundary has the same cutoffs and k-points.", "method_of_the_resistance": "Landauer transmission at zero bias between two semi-infinite perfect crystals, from plane-wave PAW DFT in our DFT code, in r²SCAN, PBEsol and LAK (the meta-GGA of Lebeda, Aschebrock and Kümmel), all on one structure. The junction's potential comes from a slab of 364 atoms, with about 15 Å or more of each crystal, k-points that span 38 Å or more, a Gaussian smearing of 0.1 eV and no search for lower electronic states. Each crystal's potential comes from a bulk run of its own. The plane waves fade out smoothly around 540 eV in r²SCAN, 510 eV in PBEsol and 570 eV in LAK. The conductance per area, G, is averaged over the electrons' energies at 300 K, with the atoms at rest, and is summed over 42 inequivalent k-points in r²SCAN, on a fixed mesh of 10×8. With G₁ and G₂ the perfect crystals' ballistic conductances, the specific resistance is 1/G − (1/G₁ + 1/G₂)/2, a formula that takes the arriving electrons' directions to be randomised. 1 fΩ m² is 10⁻¹⁵ Ω m². The junction is one boundary of the periodic cell, cut midway to the next on each side, and not relaxed again. The program's second, refined self-consistent run was left out.", "structure_found_by": "The clean boundary is the lowest that r²SCAN relaxed after a search on learned potentials. The learned potential PET-MAD relaxed one C atom in each of 209 of the boundary's holes, which gave 123 unlike sites that lie within 4 Å of its plane and beside a disturbed atom. This series takes that potential's three lowest, and others spread evenly over its ranks. This one was number 104 from the lowest, and r²SCAN relaxed it, with no annealing. The guests repeat with the cell.", "tests": "For three lone O and C atoms at such boundaries in Ru and Cu, finer meshes at the boundary changed the segregation energy by at most 0.025 eV (2.5%). A finer sum over k-points, with 15 Å of each crystal in place of 11, changed the added resistance by at most 3% of itself. Thicker grains weren't tested with a guest. Without one, grains about 1.7 times as thick changed the resistance by 7% in MoSi2, by 4% in Cu and by under 2% in seven other conductors. On 15 ordered grain boundaries in 11 conductors, 25 Å of each crystal in the slab changed the resistance by at most 0.5%. As a second code, SIESTA with TBtrans repeated 21 of our smaller general boundaries and faults in PBEsol, on the same structures and by the same formula. Of those, 9 had guests, and all were drawn at random. Our DFT code's whole resistance differed from SIESTA's by a median 0.9%, and by at most 19%.", "lab_check": "We found no usable measurement of what a known amount of an impurity adds to a boundary's resistance. On elemental metals' clean boundaries this method missed its lab check, as in earlier studies, since real polycrystals resisted up to several times as much. These energies haven't been compared with measurements.", "geometry": {"chosen": "At random, from the boundaries with unlike planes on the two sides that fit a small periodic cell, are turned by over 15° and lie over 10° from a symmetric one, leaving out those near Σ3 to Σ11. It stands for a general boundary, but isn't a draw from a real film's.", "lower grain": {"plane": "(1 -4 0)", "along_x": "[0 0 -1]"}, "upper grain": {"plane": "(-10 -2 7)", "along_x": "[-1 -2 -2]"}, "disorientation_deg": 48.9, "that_smallest_equivalent_rotation's_axis_from_the_boundary's_normal_deg": 46, "sigma": 51, "largest_strain_of_either_grain_in_the_plane_percent": 0.0, "r²SCAN_lattice_constants_A": [3.151, 3.151, 3.151]}, "guests_per_nm2": 0.81, "segregation_energy_eV": {"r²SCAN": -0.18, "PBEsol": -0.16, "RPBE": -0.14}, "resistance": {"r²SCAN": {"specific_resistance_fOhm_m2": 1.01, "conductance_per_fOhm_m2": 0.5446, "perfect_crystal's_ballistic_conductance_per_fOhm_m2": {"lower grain": 1.24, "upper grain": 1.18}, "percent_of_channels_reflected": {"lower grain": 56.2, "upper grain": 54.0}, "percent_that_must_reflect_for_want_of_a_channel_at_the_same_wavevector_of_this_cell": {"lower grain": 9.0, "upper grain": 4.0}, "change_in_the_resistance_on_every_other_k_point_percent": -0.1}, "PBEsol": {"specific_resistance_fOhm_m2": 0.975, "conductance_per_fOhm_m2": 0.5638, "perfect_crystal's_ballistic_conductance_per_fOhm_m2": {"lower grain": 1.28, "upper grain": 1.22}, "percent_of_channels_reflected": {"lower grain": 56.1, "upper grain": 53.9}, "percent_that_must_reflect_for_want_of_a_channel_at_the_same_wavevector_of_this_cell": {"lower grain": 9.0, "upper grain": 4.0}, "change_in_the_resistance_on_every_other_k_point_percent": 0.6}, "LAK": {"specific_resistance_fOhm_m2": 1.06, "conductance_per_fOhm_m2": 0.5219, "perfect_crystal's_ballistic_conductance_per_fOhm_m2": {"lower grain": 1.2, "upper grain": 1.14}, "percent_of_channels_reflected": {"lower grain": 56.4, "upper grain": 54.3}, "percent_that_must_reflect_for_want_of_a_channel_at_the_same_wavevector_of_this_cell": {"lower grain": 9.0, "upper grain": 4.0}, "change_in_the_resistance_on_every_other_k_point_percent": -0.2}}, "its_range_across_methods_as_percent_of_their_mean": 8.3, "resistivity_that_one_such_boundary_across_a_line_every_10_nm_would_add_uOhm_cm": {"r²SCAN": 10.1, "PBEsol": 9.75, "LAK": 10.6}, "the_clean_boundary": {"r²SCAN_energy_J_m2": 2.24, "specific_resistance_fOhm_m2": {"r²SCAN": 1.02, "PBEsol": 0.982, "LAK": 1.07}}, "added_resistance": {"fOhm_m2": {"r²SCAN": -0.007, "PBEsol": -0.007, "LAK": -0.006}, "as_percent_of_the_clean": {"r²SCAN": -0.7, "PBEsol": -0.7, "LAK": -0.6}, "agreement": "It's within our margin of 1.5% in every method.", "fOhm_m2_on_every_other_k_point": {"r²SCAN": -0.015, "PBEsol": -0.013, "LAK": -0.015}}, "the_boundary": {"about": "In r²SCAN, against the perfect crystal with as many atoms. An atom is disturbed if its dozen or so nearest neighbours lie, as a root mean square, over 0.27 Å from their places on either side. Those counts, the distances and the holes are of the host's atoms alone. A guest's neighbours reach to 1.25 times its shortest bond to another element, allowing for the atoms' sizes.", "guests": [{"height_over_the_boundary's_plane_A": -2.5, "neighbours_A": [["Mo", 1.96], ["Mo", 1.96], ["Mo", 2.16], ["Mo", 2.2], ["Mo", 2.21], ["Mo", 2.28]], "Voronoi_volume_A3": 9.6, "Bader_charge_e": -1.53}], "the_guest_in_the_bulk": {"sort": "an added atom", "neighbours_A": [["Mo", 1.95], ["Mo", 1.95], ["Mo", 2.18], ["Mo", 2.18], ["Mo", 2.18], ["Mo", 2.18]], "Voronoi_volume_A3": 9.2, "Bader_charge_e": -1.56}, "farthest_that_a_host_atom_moved_A": 0.48, "with_the_guests": {"repeat's_area_A2": 122.8, "excess_volume_A3_per_A2": 0.29, "disturbed_atoms_per_nm2": 35.0, "thickness_of_their_layer_A": 6.3, "change_in_pairs_within_3.8_A_per_nm2": {"Mo–Mo": -11.4}, "shortest_distances_A": {"Mo–Mo": {"here": 2.42, "in_the_bulk": 2.73}}, "roomiest_hole's_distance_to_its_atoms_A": {"here": 2.22, "in_the_bulk": 1.76}}, "clean": {"repeat's_area_A2": 122.8, "excess_volume_A3_per_A2": 0.25, "disturbed_atoms_per_nm2": 34.2, "thickness_of_their_layer_A": 6.2, "change_in_pairs_within_3.8_A_per_nm2": {"Mo–Mo": -9.0}, "shortest_distances_A": {"Mo–Mo": {"here": 2.43, "in_the_bulk": 2.73}}, "roomiest_hole's_distance_to_its_atoms_A": {"here": 2.2, "in_the_bulk": 1.76}}}, "structure": {"repeat_in_the_plane_A": [[9.4523, 0.0, 0.0], [0.0, 12.991, 0.0]], "lower_crystal": {"fills_the_heights_below_A": 0.0, "vectors_A": [[-3.1508, 0.0, 0.0], [0.0, -12.991, 0.0], [1.5754, -4.9671, 0.3821]], "atoms_A": [["Mo", 5.514, 8.979, -0.191]]}, "atoms_between_A": [["Mo", 3.941, 4.006, 0.195], ["Mo", 0.787, 4.005, 0.205], ["Mo", 7.091, 4.006, 0.205], ["Mo", 8.662, 12.039, 0.562], ["Mo", 2.362, 12.038, 0.563], ["Mo", 5.509, 12.039, 0.565], ["Mo", 0.79, 7.071, 0.939], ["Mo", 3.941, 7.068, 0.945], ["Mo", 7.092, 7.065, 0.966], ["Mo", 2.362, 2.096, 1.344], ["Mo", 5.518, 2.091, 1.374], ["Mo", 8.658, 2.089, 1.38], ["Mo", 0.787, 10.135, 1.685], ["Mo", 3.929, 10.135, 1.69], ["Mo", 7.082, 10.116, 1.718], ["Mo", 2.369, 5.165, 2.076], ["Mo", 8.669, 5.158, 2.104], ["Mo", 5.517, 5.158, 2.105], ["Mo", 3.937, 0.193, 2.502], ["Mo", 7.086, 0.175, 2.504], ["Mo", 0.781, 0.19, 2.508], ["Mo", 8.67, 8.217, 2.844], ["Mo", 2.368, 8.229, 2.853], ["Mo", 5.514, 8.206, 2.87], ["Mo", 3.942, 3.25, 3.243], ["Mo", 0.789, 3.247, 3.251], ["Mo", 7.097, 3.269, 3.266], ["Mo", 8.674, 11.265, 3.595], ["Mo", 5.468, 11.241, 3.602], ["Mo", 2.35, 11.293, 3.647], ["Mo", 0.797, 6.332, 3.968], ["Mo", 3.95, 6.318, 3.999], ["Mo", 7.094, 6.312, 4.048], ["Mo", 2.337, 1.351, 4.401], ["Mo", 5.547, 1.34, 4.451], ["Mo", 8.624, 1.322, 4.495], ["Mo", 0.798, 9.388, 4.696], ["Mo", 3.927, 9.372, 4.744], ["Mo", 7.069, 9.287, 4.775], ["Mo", 2.381, 4.419, 5.052], ["Mo", 8.715, 4.5, 5.13], ["Mo", 5.492, 4.494, 5.153], ["Mo", 7.022, 12.125, 5.496], ["Mo", 3.929, 12.426, 5.568], ["Mo", 0.774, 12.434, 5.593], ["Mo", 2.418, 7.465, 5.866], ["Mo", 8.662, 7.465, 5.921], ["Mo", 5.559, 7.415, 5.996], ["C", 7.109, 1.009, 6.076], ["Mo", 3.987, 2.518, 6.257], ["Mo", 0.686, 2.535, 6.328], ["Mo", 7.141, 2.943, 6.372], ["Mo", 8.619, 10.456, 6.577], ["Mo", 5.343, 10.442, 6.711], ["Mo", 2.335, 10.667, 6.78], ["Mo", 0.849, 5.686, 6.973], ["Mo", 3.964, 5.643, 7.123], ["Mo", 2.484, 0.67, 7.405], ["Mo", 7.183, 5.647, 7.408], ["Mo", 5.523, 0.666, 7.509], ["Mo", 8.658, 0.532, 7.566], ["Mo", 0.905, 8.661, 7.569], ["Mo", 3.91, 8.577, 7.758], ["Mo", 2.362, 3.65, 7.834], ["Mo", 7.007, 8.599, 7.956], ["Mo", 5.332, 3.669, 8.197], ["Mo", 6.727, 11.519, 8.464], ["Mo", 7.86, 2.787, 8.844], ["Mo", 9.035, 7.276, 9.07], ["Mo", 9.058, 10.517, 9.107], ["Mo", 0.263, 4.73, 9.275], ["Mo", 0.929, 2.095, 9.389], ["Mo", 1.518, 12.435, 9.413], ["Mo", 2.546, 7.092, 9.507], ["Mo", 2.133, 9.834, 9.643], ["Mo", 4.149, 12.18, 9.735], ["Mo", 3.677, 1.804, 9.755], ["Mo", 3.162, 4.538, 9.979], ["Mo", 5.247, 6.791, 9.997], ["Mo", 4.816, 9.496, 10.019], ["Mo", 6.276, 1.371, 10.413], ["Mo", 5.805, 4.127, 10.584], ["Mo", 7.363, 9.099, 10.754], ["Mo", 6.873, 11.759, 10.872], ["Mo", 7.752, 6.315, 10.96], ["Mo", 8.891, 0.97, 11.179], ["Mo", 8.37, 3.66, 11.192], ["Mo", 0.507, 8.641, 11.428], ["Mo", 0.047, 11.353, 11.445], ["Mo", 1.009, 6.005, 11.572], ["Mo", 1.572, 3.292, 11.741], ["Mo", 2.13, 0.638, 11.795], ["Mo", 2.682, 10.964, 11.923], ["Mo", 3.172, 8.259, 12.005], ["Mo", 3.666, 5.661, 12.192], ["Mo", 4.201, 2.902, 12.338], ["Mo", 4.711, 0.279, 12.38], ["Mo", 5.235, 10.573, 12.539], ["Mo", 5.753, 7.915, 12.632], ["Mo", 6.277, 5.247, 12.877], ["Mo", 6.804, 2.52, 12.998], ["Mo", 7.34, 12.886, 13.133], ["Mo", 7.88, 10.163, 13.254], ["Mo", 8.383, 7.528, 13.335], ["Mo", 8.918, 4.835, 13.507], ["Mo", 0.005, 2.145, 13.623], ["Mo", 0.537, 12.484, 13.754], ["Mo", 1.068, 9.788, 13.856], ["Mo", 1.564, 7.135, 13.971], ["Mo", 2.097, 4.46, 14.116], ["Mo", 2.625, 1.779, 14.241], ["Mo", 3.157, 12.099, 14.346], ["Mo", 3.67, 9.425, 14.469], ["Mo", 4.188, 6.767, 14.607], ["Mo", 4.712, 4.085, 14.746], ["Mo", 5.235, 1.401, 14.881], ["Mo", 5.764, 11.725, 14.983], ["Mo", 6.283, 9.049, 15.107], ["Mo", 6.817, 6.382, 15.246], ["Mo", 7.345, 3.692, 15.402], ["Mo", 7.878, 1.021, 15.531], ["Mo", 8.401, 11.333, 15.642], ["Mo", 8.927, 8.66, 15.773], ["Mo", -0.003, 5.993, 15.892], ["Mo", 0.522, 3.317, 16.042], ["Mo", 1.055, 0.639, 16.161], ["Mo", 1.57, 10.958, 16.278], ["Mo", 2.097, 8.285, 16.4], ["Mo", 2.62, 5.609, 16.531]], "upper_crystal": {"fills_the_heights_above_A": 16.595, "vectors_A": [[9.4523, 0.0, 0.0], [0.0, 12.991, 0.0], [0.5251, -2.6746, 0.1274]], "atoms_A": [["Mo", 2.62, 5.609, 16.531]]}}, "run_times": ["relaxations of the guest in the boundary's holes, on the learned potential PET-MAD (257 atoms): 922 s on 32 vCPUs (AMD EPYC).", "r²SCAN relaxation of the boundary with its guest, in our DFT code (257 atoms): 34 s on one H200.", "r²SCAN single points of the grains' perfect crystals, in our DFT code, 2 runs (1 atoms): 8 to 14 s each on one H200.", "r²SCAN relaxation of the clean boundary, in our DFT code (255 atoms): 17 s on one H200.", "relaxations of the guest in the perfect crystal's holes, on the learned potential PET-MAD (145 atoms): 44 s on 32 vCPUs (AMD EPYC).", "r²SCAN relaxation of the guest in the perfect crystal, in our DFT code, 2 runs (144 to 145 atoms): 14 to 24 s each on one H200.", "r²SCAN single point of the perfect supercell, in our DFT code, 2 runs (144 atoms): 8 to 79 s each on one H200.", "r²SCAN single point of the guest in the perfect crystal, in our DFT code (145 atoms): 89 s on one H200.", "PBEsol relaxation of the bulk, in our DFT code (1 atoms): 7 s on 16 vCPUs (AMD EPYC).", "PBEsol single point of the guest in the perfect crystal, in our DFT code (145 atoms): 55 s on one H200.", "PBEsol single point of the perfect supercell, in our DFT code (144 atoms): 38 s on one H200.", "RPBE relaxation of the bulk, in our DFT code (1 atoms): 9 s on 16 vCPUs (AMD EPYC).", "RPBE single point of the guest in the perfect crystal, in our DFT code (145 atoms): 60 s on one H100.", "RPBE single point of the perfect supercell, in our DFT code (144 atoms): 38 s on one H200.", "r²SCAN single point of the bicrystal with its guests, in our DFT code (257 atoms): 159 s on one H200.", "PBEsol single point of the bicrystal with its guests, in our DFT code (257 atoms): 77 s on one H200.", "PBEsol single points of the grains' perfect crystals, in our DFT code (1 atoms): 10 s on one H200.", "RPBE single point of the bicrystal with its guests, in our DFT code (257 atoms): 80 s on one H200.", "RPBE single points of the grains' perfect crystals, in our DFT code (1 atoms): 11 s on one H200.", "r²SCAN single point of the bicrystal, in our DFT code (255 atoms): 132 s on one H200.", "PBEsol single point of the bicrystal, in our DFT code (255 atoms): 97 s on one H200.", "RPBE single point of the bicrystal, in our DFT code (255 atoms): 71 s on one H200.", "r²SCAN transmission in our DFT code, 2 runs (363 to 364 atoms): 359 to 380 s each on one H200.", "PBEsol transmission in our DFT code, 2 runs (363 to 364 atoms): 322 to 340 s each on one H200.", "LAK transmission in our DFT code, 2 runs (363 to 364 atoms): 389 to 424 s each on one H200.", "r²SCAN relaxation of the boundary with its guests taken out again, in our DFT code (255 atoms): 24 s on one H200."]}